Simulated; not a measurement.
{"series": "Core levels after a step on bare Al(111): WL₆ dissociates at its bond to L", "what_changes": "the ligand L", "about": "These values are gathered from the members' own records, and the series may have further members that aren't given here. A pair of members is compared in the methods that have both. The methods disagree on it if two put it in opposite orders, each by more than any stated margin, and it's otherwise too close to tell if one is within that margin. Signs are counted likewise. A percentage is null where the mean size is within the margin. Agreement between methods doesn't show that they're right.", "quantities": [{"quantity": "W 4f7/2 binding energy from the Fermi level, in eV", "methods_and_checks": ["Plane-wave PAW DFT in VASP 6.6.1, as the difference of total energies with and without a core hole, corrected on a surface for the hole's periodic images. Each functional takes the same structure, which r²SCAN+rVV10 in our DFT code relaxed, mostly from a learned potential's proposal. Each element's binding energies are tied to one measured line, so the functionals' agreement on their size shows little, and it's their changes between members that test them. The runs have a frozen core, and on our test molecules r²SCAN's 2p shifts of Al, Si, P and S were on average 6 to 7% larger than all-electron PySCF's, by up to 0.6 eV, and some metals' were off by as large a share or more. A small shift whose initial- and final-state parts nearly cancel can be off by a larger one. A member with unlike atoms of an element gives the sort that its note names. Unless the quantity names an element, that atom can be of another element from one member to the next, as the one that binds comes first. Outside metals each face has its own zero, its vacuum level, so a change of binding energy between faces includes that of their potentials, and spectra wouldn't show it as it stands. Members can differ in their site and coverage, and their own records have the known errors."], "members": [{"member": "CO", "note": "4f7/2 of W in C5O5W, bonded to 5 C, and to 3 Al of the surface; its sort is unchecked against measurements", "r²SCAN": 31.73, "RPBE": 31.7, "PBEsol": 31.67}, {"member": "F", "note": "4f7/2 of W in F5W, bonded to 5 F, and to Al of the surface; its sort is unchecked against measurements", "r²SCAN": 32.81, "RPBE": 32.75, "PBEsol": 32.71}], "agreement": {"margin": 0.1, "all methods": {"on_each_member's_sign": {"agree": 2, "disagree": 0}, "on_each_pair's_order": {"agree": 1, "disagree": 0}}, "RPBE against r²SCAN": {"on_each_member's_sign": {"agree": 2, "disagree": 0}, "on_each_pair's_order": {"agree": 1, "disagree": 0}, "mean_difference": -0.045, "mean_absolute_difference_as_percent_of_the_mean_size": 0.1, "mean_absolute_difference_in_changes_between_members_as_percent_of_their_mean_size": 2.8}, "PBEsol against r²SCAN": {"on_each_member's_sign": {"agree": 2, "disagree": 0}, "on_each_pair's_order": {"agree": 1, "disagree": 0}, "mean_difference": -0.08, "mean_absolute_difference_as_percent_of_the_mean_size": 0.2, "mean_absolute_difference_in_changes_between_members_as_percent_of_their_mean_size": 3.7}}}, {"quantity": "shift from the substrate's own line, of a surface atom that the species has changed, in eV", "methods_and_checks": ["Plane-wave PAW DFT in VASP 6.6.1, as the difference of total energies with and without a core hole, corrected on a surface for the hole's periodic images. Each functional takes the same structure, which r²SCAN+rVV10 in our DFT code relaxed, mostly from a learned potential's proposal. Each element's binding energies are tied to one measured line, so the functionals' agreement on their size shows little, and it's their changes between members that test them. The runs have a frozen core, and on our test molecules r²SCAN's 2p shifts of Al, Si, P and S were on average 6 to 7% larger than all-electron PySCF's, by up to 0.6 eV, and some metals' were off by as large a share or more. A small shift whose initial- and final-state parts nearly cancel can be off by a larger one. A member with unlike atoms of an element gives the sort that its note names. Unless the quantity names an element, that atom can be of another element from one member to the next, as the one that binds comes first. Outside metals each face has its own zero, its vacuum level, so a change of binding energy between faces includes that of their potentials, and spectra wouldn't show it as it stands. Members can differ in their site and coverage, and their own records have the known errors."], "members": [{"member": "CO", "note": "2p3/2 of surface Al bonded to 9 Al, and to C of the species; its sort is unchecked against measurements", "r²SCAN": 0.28, "RPBE": 0.29, "PBEsol": 0.27}, {"member": "F", "note": "2p3/2 of surface Al bonded to 8 Al, and to F of the species; its sort is unchecked against measurements", "r²SCAN": 0.21, "RPBE": 0.25, "PBEsol": 0.23}], "agreement": {"margin": 0.1, "all methods": {"on_each_member's_sign": {"agree": 2, "disagree": 0}, "on_each_pair's_order": {"agree": 0, "disagree": 0, "too_close_to_tell": 1}}, "RPBE against r²SCAN": {"on_each_member's_sign": {"agree": 2, "disagree": 0}, "on_each_pair's_order": {"agree": 0, "disagree": 0, "too_close_to_tell": 1}, "mean_difference": 0.025, "mean_absolute_difference_as_percent_of_the_mean_size": 10.2, "mean_absolute_difference_in_changes_between_members_as_percent_of_their_mean_size": null}, "PBEsol against r²SCAN": {"on_each_member's_sign": {"agree": 2, "disagree": 0}, "on_each_pair's_order": {"agree": 0, "disagree": 0, "too_close_to_tell": 1}, "mean_difference": 0.005, "mean_absolute_difference_as_percent_of_the_mean_size": 6.1, "mean_absolute_difference_in_changes_between_members_as_percent_of_their_mean_size": null}}}]}